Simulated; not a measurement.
{"formula": "Ag7Sb", "space_group": "Fm-3m", "property": "Bader charges", "method": {"name": "r²SCAN, with Bader's analysis of the density", "program": "our DFT code", "known_error": "In our tests on over 100 crystals, our DFT code's and VASP's mean charges of an element differed by 0.01 e in the median, and by about 0.3 e at most, in perchlorates, where our DFT code's match a calculation with all the electrons."}, "notes": ["A Bader charge is not an oxidation state: in a salt it's usually smaller, and in an alloy it also counts how the atoms share the space.", "Our own script averages the atoms' charges, and gives any maximum of the density on a bond between two like atoms of a non-metal or metalloid to those atoms.", "Electrons between the atoms, as in an electride, count as an atom's unless the density has a maximum there.", "The values leave out spin–orbit coupling."], "values": {"mean_charges_e": {"Ag": -0.01, "Sb": 0.09}, "mean_basin_volumes_Å3": {"Ag": 17.8, "Sb": 21.6}}, "structure": {"cell": {"a": 8.369}, "sites": [["Ag", "4a", 0, 0, 0], ["Ag", "24d", 0, 0.25, 0.25], ["Sb", "4b", 0.5, 0.5, 0.5]], "relaxed_in": "r²SCAN", "starting_structure": "a calculated one from the Alexandria database"}, "ground_state": {"method": "r²SCAN", "program": "our DFT code", "energy_above_hull_meV_per_atom": 51, "magnetic_order": "none"}, "run_times": {"this_property": ["Our DFT code, r²SCAN single point with Bader charges (8 atoms, 9×9×9 k-mesh): 9 s on 4 vCPUs (AMD EPYC)."]}}